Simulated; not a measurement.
{"formula": "Ca8PdAu5", "space_group": "I-4", "property": "relaxed structure and formation energy", "method": {"name": "r²SCAN", "program": "dft", "known_error": "On alloys and other crystals with few anions or none in our tests, it missed measured formation enthalpies by 0.05 eV per atom and volumes by 1.5% on average. Its competing phases and elements may have used any of our builds. Put on one zero, their energies agreed within 0.13 meV per atom in nine of ten, but about one magnetic run in fifty ended in another state."}, "notes": ["A learned potential took the relaxation's first steps, and DFT finished it. No distortion of lower symmetry was looked for, except any that an order of spins or orbitals brings, so the crystal may be unstable against one.", "The values with spin–orbit coupling rest on a further run, with no atom moved. All the others leave it out.", "The hull is built from a list of measured and predicted phases of these elements, in the same method. Most of those were relaxed by a learned potential and then loosely by DFT, which in a few left the potential's cell as it was.", "In our tests the cohesive energies of 22 transition metals missed by 0.4 eV per atom on average, and a compound carries its elements' errors in proportion.", "The states at the Fermi level are averaged over about 0.1 eV.", "A label such as Ca1 counts that element's sites, in the structure's order.", "The formation energy is relative to fcc Ca, fcc Pd (ferromagnetic in r²SCAN, unlike the real metal; the moments lower that metal by about 10 meV per Pd atom) and fcc Au.", "Our list of phases has no other structure of this formula, so none was compared."], "structure": {"cell": {"a": 9.005, "c": 9.055}, "sites": [["Ca", "8g", 0.0664, 0.3135, 0.945], ["Ca", "8g", 0.0695, 0.1803, 0.305], ["Pd", "2a", 0, 0, 0], ["Au", "2c", 0, 0.5, 0.25], ["Au", "8g", 0.1232, 0.2492, 0.625]], "relaxed_in": "r²SCAN", "before_relaxation": {"source": "a calculated one from the Alexandria database", "space_group": "I-4", "cell": {"a": 9.071, "c": 9.12}, "sites": [["Ca", "8g", 0.0673, 0.3138, 0.9454], ["Ca", "8g", 0.0698, 0.1794, 0.303], ["Pd", "2a", 0, 0, 0], ["Au", "2c", 0, 0.5, 0.25], ["Au", "8g", 0.1223, 0.2491, 0.6241]]}}, "values": {"formation_energy_eV_per_atom": -0.717, "energy_above_hull_meV_per_atom": 41, "cohesive_energy_eV_per_atom": 3.42, "band_gap_eV": 0.0, "states_at_fermi_level_per_eV_per_atom": 0.58, "unenhanced_sommerfeld_coefficient_mJ_per_K2_per_mol_of_atoms": 1.36, "density_g_per_cm3": 6.39, "volume_Å3_per_atom": 26.22, "magnetic_order": "none", "formation_energy_with_spin_orbit_eV_per_atom": -0.725, "band_gap_with_spin_orbit_eV": 0.0, "states_at_fermi_level_with_spin_orbit_per_eV_per_atom": 0.47, "dimensions_of_bonding": 3, "is_polar": false, "nearest_neighbours_Å": {"Ca–Pd": 2.93, "Ca–Au": 2.98}, "neighbours": {"Ca1": "1 Pd at 2.93 Å, 5 Au at 2.98 to 3.31 Å and 3 Ca (1 at 3.47, 1 at 3.52 and 1 at 3.57 Å)", "Ca2": "5 Au at 2.98 to 3.27 Å, 1 Pd at 3.26 Å and 3 Ca (1 at 3.47, 1 at 3.48 and 1 at 3.52 Å)", "Pd": "8 Ca (4 at 2.93 and 4 at 3.26 Å)", "Au1": "8 Ca (4 at 2.99 and 4 at 3.29 Å)", "Au2": "8 Ca at 2.98 to 3.31 Å"}, "lowest_mixture_of_other_formulas": [{"formula": "Ca3Au2", "space_group": "R-3", "share_of_atoms": 0.714, "formation_energy_eV_per_atom": -0.747, "structure_is_by_analogy": true}, {"formula": "Ca2PdAu", "space_group": "P2_1/m", "share_of_atoms": 0.286, "formation_energy_eV_per_atom": -0.785, "structure_is_from": "Alexandria"}], "energy_above_that_mixture_meV_per_atom": 41}, "notes_on_the_results": {"notes": ["No lower state came from starting with parallel spins."]}, "run_times": {"relaxation_and_ground_state": ["The learned potential PET-MAD, first guess at the structure, which DFT may not use (14 atoms): 19 s on 4 vCPUs (Intel Xeon).", "r²SCAN single point, 2 runs (14 atoms): 23 s (3×3×3 k-mesh, spin-polarised) and 28 s (96 k-points, light settings) on 4 vCPUs (Intel Xeon).", "r²SCAN single point, 3 runs (14 atoms): from 9 s (96 k-points, spin-polarised, light settings) to 27 s (256 k-points) on 16 vCPUs, summing to 46 s.", "r²SCAN relaxation (14 atoms, 108 k-points, 4 steps): 10 s on 16 vCPUs (AMD EPYC).", "r²SCAN single point with band energies (14 atoms, 108 k-points, bands at 87 k-points): 46 s on 16 vCPUs (Intel Xeon).", "r²SCAN single point with density of states (14 atoms, 4×4×4 k-mesh, 8×8×8 k-mesh for the density of states): 16 s on 16 vCPUs (AMD EPYC).", "r²SCAN+SOC single point with density of states (14 atoms, 4×4×4 k-mesh, 8×8×8 k-mesh for the density of states): 68 s on 16 vCPUs (AMD EPYC).", "Together these used 54 vCPU-minutes."]}}